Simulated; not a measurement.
{"formula": "CoFeO(PO4)", "space_group": "Pnma", "property": "magnetic ground state among collinear orders", "method": {"name": "r²SCAN+U (U = 2.3 eV on Co and 2.5 eV on Fe)", "program": "dft", "known_error": "On oxides and halides with a U in our tests, it told rightly whether a magnet has a net moment or is an antiferromagnet in 158 of 184, missed measured ordered moments by 0.3 μB on average, and gave an order to 10 of 11 that really have none. Its competing phases and elements may have used one too. Put on one zero, their energies agreed within 0.13 meV per atom in nine of ten, but about one magnetic run in fifty ended in another state."}, "notes": ["The moments are spins alone, and a site's is that within a sphere whose radius is about 0.4 of its atom's shortest bond.", "A label such as O1 counts that element's sites, in the structure's order.", "In our tests on oxides, the gap in r²SCAN with a U missed measured ones by 0.5 eV on average, and was about as often too wide as too narrow."], "caution": "Some of these results are doubtful; see the notes after them.", "values": {"magnetic_order": "antiferromagnetic", "kind_of_order_is_decided_in_this_method": true, "net_moment_μB_per_formula_unit": 0.0, "site_moments_μB": {"Co": [2.6, -2.6], "Fe": [3.9, -3.9], "O1": [0.09, -0.09], "O2": [0.06, -0.06], "O4": [0.09, -0.09]}, "list_of_orders": [{"order": "the ground state's order (spins opposed in none of the Co–Fe pairs at 2.90 Å, all at 3.43 Å, all of the Fe–Fe pairs at 3.69 Å and all of the Co–Co pairs at 5.22 Å)", "energy_meV_per_magnetic_atom": -71}, {"order": "spins opposed in 1/4 of the Co–Fe pairs at 2.90 Å, 3/4 at 3.43 Å, all of the Fe–Fe pairs at 3.69 Å and half of the Co–Co pairs at 5.22 Å", "energy_meV_per_magnetic_atom": -61}, {"order": "spins opposed in half of the Co–Fe pairs at 2.90 Å, half at 3.43 Å, all of the Fe–Fe pairs at 3.69 Å and none of the Co–Co pairs at 5.22 Å", "energy_meV_per_magnetic_atom": -55}, {"order": "spins opposed in all of the Co–Fe pairs at 2.90 Å, half at 3.43 Å, half of the Fe–Fe pairs at 3.69 Å and half of the Co–Co pairs at 5.22 Å", "energy_meV_per_magnetic_atom": -34}, {"order": "Co opposed to Fe (spins opposed in all of the Co–Fe pairs at 2.90 Å, all at 3.43 Å, none of the Fe–Fe pairs at 3.69 Å and none of the Co–Co pairs at 5.22 Å)", "energy_meV_per_magnetic_atom": -32}, {"order": "parallel spins", "energy_meV_per_magnetic_atom": 0}]}, "structure": {"cell": {"a": 7.251, "b": 6.474, "c": 7.474}, "sites": [["Co", "4a", 0, 0, 0], ["Fe", "4c", 0.1486, 0.25, 0.2879], ["P", "4c", 0.3751, 0.25, 0.8625], ["O", "4c", 0.0489, 0.25, 0.5248], ["O", "4c", 0.201, 0.25, 0.9821], ["O", "4c", 0.4002, 0.25, 0.3527], ["O", "8d", 0.1299, 0.5587, 0.2398]], "relaxed_in": "r²SCAN+U (U = 2.3 eV on Co and 2.5 eV on Fe)", "starting_structure": "a measured one from the Crystallography Open Database"}, "ground_state": {"method": "r²SCAN+U", "program": "dft", "energy_above_hull_meV_per_atom": 0}, "notes_on_the_results": {"notes": ["By their coarse meshes of k-points, the list's energies can be several meV off.", "Spins are parallel out to 3.24 Å, and opposed in all of the Co–Fe pairs at 3.41 Å and in all of the Fe–Fe pairs at 3.67 Å. The spins form (100) layers 1.1 to 1.5 Å apart, three up and three down.", "This is the lowest state found from 38 collinear starts. The list's distances and energies, per Co or Fe atom, are from rougher runs with fewer k-points, on the structure relaxed from parallel spins. With the two compared states relaxed and with the full k-points, this state lies 73 meV per Co or Fe atom below parallel spins. The list leaves out further states, from −54 up.", "The electrons with a U may settle in several states, and this is the lowest that a search found in this cell."]}}